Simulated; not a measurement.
{"step": "Si–H + H′₂ → Si–H′ + HH′", "site": "a dangling bond on Si, backed by two Si and one O", "place": "0.6 Å into the Si from interface 2, the lower (001) face of Si under Al₂O₃", "stack": "Al₂O₃ on Si(001)", "series": ["a molecule that takes the H off one passivated site (at H120, a dangling bond on Si, backed by two Si and one O) in a stack of Al₂O₃ on Si(001), by the molecule", "the step X–H + H′₂ → X–H′ + HH′ (X is the site's own atom), at the dangling bonds in a stack of Al₂O₃ on Si(001)"], "model": "The clean cell has 255 atoms and is 10.9 × 10.9 Å in the plane. It repeats 17 Å of Si and 15 Å of amorphous Al₂O₃, with no vacuum. The cell is a periodic stack of 17 Å of Si(001), at its own r²SCAN lattice in the plane, and 15 Å of amorphous Al₂O₃, of about 3.2 g/cm³. The channel's two faces have 24 Si–O and 4 Si–H bonds, and 2 Si–Si between their own atoms. The film has just enough oxygen to close every shell. The learned potentials NEP89 and PET-MAD melted the film and cooled it over about 110 ps, with restraints that kept the faces' chosen bonds, the layers and a small dipole, and kept it from crystallising. It was chosen from several such quenches for a clean gap and a weak field in the channel, in r²SCAN. r²SCAN made and undid 12 defects in it, to let it settle, and relaxed its atoms and its period. A real interface has many local structures, and this is only one model. The disorder of so small a cell leaves a built-in field of about 0.7 V/nm in the film, in HSE06, which shifts its levels with depth.", "method": "Plane-wave PAW DFT in our DFT code, with waves that fade out about a cutoff of 510 eV and end at 561, the one k-point (¼, ¼, ¼) and 0.01 eV of Gaussian smearing. A model of springs sketched routes for this step, with its possible partners and the sides from which they meet. A learned potential followed those, and proposed 2 routes. The meta-GGA r²SCAN took a single point at each one's top, and relaxed the ends of each, with all atoms free in a fixed lattice. It ran a climbing-image nudged elastic band of five inner images on 2 of them, and the one with about the lowest top is given, with a preference for the named bonds and for low ends. The screened hybrid HSE06 then relaxed that route's ends and band again. The values in the double range-separated hybrid HISS are single points on HSE06's structures. The values in r²SCAN+rVV10 and the GGA RPBE are single points on r²SCAN's structures. The periodic images of each stage's fitted dipole are removed by this study's own model of layered dielectrics. Every functional's start, top and end were solved with a search for lower electronic states. This is one step at one site of one model, and another mechanism can be lower. The energies have no vibrations, tunnelling or temperature.", "known_errors": "Against 10 measured activation energies of H₂'s reaction with dangling bonds and of the H's loss, with zero-point terms, HSE06 was 0.35 eV off on average (16% of their size). That missed our marks, but beat predicting no change between like cases. The others' mean misses were: HISS 0.36 eV (17%), r²SCAN 0.39 eV (18%). At the Si and Ge of a channel, its barriers counted from H₂ in the gas were on average 0.33 eV too low (21%), and its energies to free an H atom 0.48 eV too high (18%). Some of the measured barriers count from H₂ dissolved in the oxide, which could move that first error by 0.1 eV (6%) either way. Those are all in Si, SiGe, SiC or SiO₂, and no other material's, passivant's or step's energy was checked. In 162 cases drawn at random, a wider search from another seed found a top over 0.1 eV lower in r²SCAN for 11, by up to 1.05 eV (65% of its barrier). In 124 cases, VASP's r²SCAN barrier on the same structures differed by 0.01 eV on average (0.9%).", "conventions": "The reaction energy is the end's less the start's. Each is this route's own local minimum, with the reactants or the products side by side, and their lowest form can lie well under it. Atoms keep their numbers in the clean stack, but for added ones and the site's own H, which follow those, and z runs across the layers. Each near atom is given in one periodic image, so a bond may cross the cell's edge. An IAO charge is an atom's charge in our DFT code's intrinsic atomic orbitals.", "bonds_in_HSE06": {"broken": ["Si2–H256", "H257–H258"], "formed": ["Si2–H257", "H256–H258"]}, "barrier_eV": {"HSE06": 2.04, "HISS": 2.24, "r²SCAN": 1.98, "r²SCAN+rVV10": 1.96, "RPBE": 1.8}, "reverse_barrier_eV": {"HSE06": 2.06, "HISS": 2.25, "r²SCAN": 1.99, "r²SCAN+rVV10": 1.97, "RPBE": 1.84}, "reaction_energy_eV": {"HSE06": -0.02, "HISS": -0.01, "r²SCAN": -0.02, "r²SCAN+rVV10": -0.01, "RPBE": -0.04}, "eV over the neutral passivated site alone and H₂ in the gas": {"start": {"HSE06": 0.25, "HISS": 0.19, "r²SCAN": 0.19, "r²SCAN+rVV10": 0.08, "RPBE": 0.58}, "top": {"HSE06": 2.29, "HISS": 2.44, "r²SCAN": 2.16, "r²SCAN+rVV10": 2.04, "RPBE": 2.38}, "end": {"HSE06": 0.23, "HISS": 0.18, "r²SCAN": 0.17, "r²SCAN+rVV10": 0.07, "RPBE": 0.54}}, "agreement_of_the_functionals": {"spread_of_the_barrier": "0.44 eV, or 22% of HSE06's barrier", "all_give_the_reaction_energy_one_sign": true}, "paths": {"HSE06": {"distance_along_it_angstrom": [0.0, 2.11, 4.37, 6.15, 8.39, 10.29, 10.4], "uncorrected_energy_eV": [0.0, 0.38, 0.54, 2.04, 0.15, -0.02, -0.02], "lengths_angstrom": {"Si2–H256": [1.49, 1.49, 1.49, 1.71, 2.86, 2.77, 2.77], "Si2–H257": [4.27, 3.29, 2.45, 1.74, 1.48, 1.48, 1.48], "H256–H258": [4.02, 2.74, 1.92, 1.08, 0.75, 0.75, 0.75], "H257–H258": [0.74, 0.74, 0.75, 1.03, 1.97, 2.51, 2.5]}}, "r²SCAN": {"distance_along_it_angstrom": [0.0, 1.83, 4.21, 6.11, 7.91, 9.77, 10.96], "uncorrected_energy_eV": [0.0, 0.33, 0.57, 1.98, 0.23, 0.04, -0.02], "lengths_angstrom": {"Si2–H256": [1.49, 1.49, 1.49, 1.72, 2.65, 3.24, 2.76], "Si2–H257": [4.26, 3.42, 2.49, 1.76, 1.48, 1.48, 1.48], "H256–H258": [4.02, 2.94, 1.92, 1.06, 0.75, 0.75, 0.75], "H257–H258": [0.74, 0.74, 0.74, 1.04, 1.96, 1.89, 2.53]}}}, "hydrogen's_vibrations_in_r²SCAN": {"moving_atoms_with_all_others_held": ["H256", "H257", "H258"], "harmonic_modes_per_cm": {"start": [322, 421, 436, 468, 536, 638, 822, 2112, 4362], "top": ["1300i", 488, 574, 750, 1003, 1202, 1474, 1844, 1937], "end": [217, 448, 464, 530, 750, 797, 824, 2147, 4227]}, "zero_point_energy_to_add_eV": {"barrier": {"H": -0.052, "D": -0.037}, "reverse_barrier": {"H": -0.07, "D": -0.05}, "reaction_energy": {"H": 0.018, "D": 0.013}}}, "rates": {"about": "Estimates as (kT/h) exp(−barrier/kT), with any zero-point term above, and with no entropy or tunnelling. They are for atoms that already lie as at that end, so the supply of a reactant isn't in them. A barrier under 0.15 eV has none, nor has a path with no top between its ends, or an end that is held or that lies over a dip. The isotope ratio is from the harmonic partition functions of the modes above. An error of 0.1 eV is a factor of 18 at 125 °C, and of 6 at 400 °C.", "forward at 125 °C": {"log10_per_second": {"HSE06": -12.2, "HISS": -14.8, "r²SCAN": -11.5, "r²SCAN+rVV10": -11.2, "RPBE": -9.2}, "spread_in_decades": 5.6, "rate_over_that_with_D_for_every_moving_H": 2.7}, "forward at 400 °C": {"log10_per_second": {"HSE06": -1.7, "HISS": -3.2, "r²SCAN": -1.3, "r²SCAN+rVV10": -1.1, "RPBE": 0.1}, "spread_in_decades": 3.3, "rate_over_that_with_D_for_every_moving_H": 2.3}, "reverse at 125 °C": {"log10_per_second": {"HSE06": -12.3, "HISS": -14.7, "r²SCAN": -11.4, "r²SCAN+rVV10": -11.1, "RPBE": -9.5}, "spread_in_decades": 5.2, "rate_over_that_with_D_for_every_moving_H": 2.9}, "reverse at 400 °C": {"log10_per_second": {"HSE06": -1.8, "HISS": -3.2, "r²SCAN": -1.2, "r²SCAN+rVV10": -1.1, "RPBE": -0.1}, "spread_in_decades": 3.1, "rate_over_that_with_D_for_every_moving_H": 2.3}}, "electrons_in_HSE06": {"gap of Si, eV": 1.13, "start": {"iao_charges": {"H256": -0.13, "H257": 0.03, "H258": -0.03, "Si2": 0.67}}, "top": {"iao_charges": {"H256": -0.15, "H257": -0.16, "H258": 0.14, "Si2": 0.77}}, "end": {"iao_charges": {"H256": 0.02, "H257": -0.14, "H258": 0.07, "Si2": 0.68}}}, "ends_in_HSE06": {"start": [{"atom": "H256", "bonds_angstrom": {"Si2": 1.488}}, {"atom": "H257", "bonds_angstrom": {"H258": 0.744}}, {"atom": "H258", "bonds_angstrom": {"H257": 0.744}}, {"atom": "Si2", "bonds_angstrom": {"H256": 1.488, "O116": 1.656, "Si10": 2.317, "Si9": 2.344}, "bond_angles_degrees": [105.2, 107.5, 110.3, 110.4, 111.0, 112.5]}], "end": [{"atom": "H256", "bonds_angstrom": {"H258": 0.754}}, {"atom": "H257", "bonds_angstrom": {"Si2": 1.482}}, {"atom": "H258", "bonds_angstrom": {"H256": 0.754}}, {"atom": "Si2", "bonds_angstrom": {"H257": 1.482, "O116": 1.651, "Si10": 2.309, "Si9": 2.364}, "bond_angles_degrees": [102.0, 107.7, 108.6, 111.7, 112.6, 114.2]}]}, "near_atoms_in_HSE06_angstrom": {"start": {"H258": [-1.37, 3.58, -0.78], "H257": [-1.94, 4.0, -1.01], "H256": [-0.36, -0.2, 0.12], "Si2": [-1.13, 0.45, 1.21], "O147": [-2.05, -0.3, -1.61], "O116": [-2.28, 1.47, 0.59], "Si10": [0.43, 1.62, 2.46], "Al145": [-0.99, -1.48, -2.5], "O125": [1.79, 2.55, -0.41], "O217": [0.74, -1.68, -2.65], "Al253": [-1.8, 1.17, -2.69], "Al229": [1.31, 2.36, -2.03], "O165": [-0.36, 2.21, -2.64], "Si9": [-2.26, -1.17, 2.48], "O123": [1.99, -3.02, -0.59], "Si5": [2.33, -3.19, 0.98], "Al182": [-3.72, -0.93, -1.27], "O119": [-3.29, -2.55, -0.39], "Al160": [1.75, -3.17, -2.31], "O176": [-1.9, -2.96, -2.51], "O118": [0.41, 4.41, 0.65], "O122": [-1.13, -4.34, 0.07], "Si3": [-3.46, 2.56, 1.02], "Si12": [0.63, -3.92, 2.49], "O247": [-3.21, 2.2, -2.77], "Al163": [-2.32, -3.94, -1.06], "O121": [-4.32, 2.97, -0.26], "Si11": [-2.29, 4.23, 2.3], "Si4": [-0.64, -5.35, 1.22], "O203": [-3.21, -5.25, -1.59], "Al150": [-3.98, 5.12, -3.0]}, "top, those over 0.1 Å from the start": {"H258": [0.0, 0.0, 0.0], "H257": [-0.28, 0.93, -0.34], "H256": [0.0, -0.76, 0.76], "O147": [-2.04, -0.37, -1.5], "Al253": [-1.78, 1.15, -2.52], "O118": [0.33, 4.37, 0.58], "O203": [-3.18, -5.34, -1.57]}, "end, those over 0.1 Å from the start": {"H258": [-0.31, -2.4, -0.43], "H257": [-0.31, 0.04, 0.08], "H256": [-0.58, -1.71, -0.29], "Si2": [-1.14, 0.55, 1.2], "O116": [-2.27, 1.57, 0.57]}}, "other_routes_in_r²SCAN": ["Its top lies 0.04 eV over the given one's."], "run_times": ["r²SCAN relaxation in our DFT code (255 atoms): 63 s on 16 vCPUs (AMD EPYC).", "r²SCAN single point with a search for lower states in our DFT code, 4 runs (255 to 257 atoms): 106 to 147 s each on 16 vCPUs (AMD EPYC, Intel Xeon).", "sketches of the reaction's routes from a model of springs: 5 s on 2 vCPUs (AMD EPYC).", "searches for saddles and their ends with a learned potential, and not DFT (257 atoms): 94 s on one shared H100.", "r²SCAN single point in our DFT code, 2 runs (257 atoms): 61 to 80 s each on 16 vCPUs (AMD EPYC 9755, Intel Xeon).", "r²SCAN relaxation of a reaction's end in our DFT code, 4 runs (257 atoms): 71 to 101 s each on 16 vCPUs (AMD EPYC).", "r²SCAN elastic band in our DFT code, 2 runs (257 atoms): 787 to 1,107 s each on 16 vCPUs (AMD EPYC, Intel Xeon).", "HSE06 relaxation in our DFT code (255 atoms): 289 s on 16 vCPUs (AMD EPYC).", "HSE06 single point with a search for lower states in our DFT code (255 atoms): 433 s on 32 vCPUs (AMD EPYC).", "HSE06 relaxation of a reaction's end in our DFT code (257 atoms): 378 s on 16 vCPUs (Intel Xeon 6975P-C).", "HSE06 relaxation of a reaction's end in our DFT code (257 atoms): 15 s on one H100.", "HSE06 elastic band in our DFT code (257 atoms): 122 s on one H100.", "HSE06 single point with a search for lower states in our DFT code, 3 runs (257 atoms): 33 s each on one H100.", "HISS single point with a search for lower states in our DFT code, 3 runs (257 atoms): 47 s each on one H100.", "HISS single point with a search for lower states in our DFT code (255 atoms): 512 s on 32 vCPUs (AMD EPYC).", "RPBE single point with a search for lower states in our DFT code, 4 runs (255 to 257 atoms): 72 to 220 s each on 16 vCPUs (AMD EPYC, Intel Xeon).", "r²SCAN+rVV10 single point with a search for lower states in our DFT code, 4 runs (255 to 257 atoms): 85 to 202 s each on 16 vCPUs (AMD EPYC, Intel Xeon, Intel Xeon 6975P-C).", "r²SCAN displacements of hydrogen in our DFT code, 3 runs (257 atoms): 315 to 731 s each on 16 vCPUs (AMD EPYC, Intel Xeon)."]}